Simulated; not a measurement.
{"formula": "V2O5", "space_group": "Cmcm", "property": "point defect", "of": {"defect": "interstitial Li"}, "method": {"name": "HSE06 supercell at one k-point, with the atoms held where r²SCAN+rVV10 left them after a search in PBEsol, and corrected for its size", "program": "VASP 6.6.1, with our DFT code for the band gap and the permittivities, and pydefect 0.10.1 for the correction"}, "notes": ["Charges from +1 to −1 were calculated, in a supercell of 70 atoms whose images lie 9.7 Å apart. There, at one mean-value k-point, away from Γ, VASP relaxed eight defect structures with PBEsol, and then, with r²SCAN+rVV10, the best at each charge that the defect held. A relaxation stops, often at its first step in the second functional, once it is predicted to gain under 4 meV more in the first or 8 meV in the second, and that gain is counted. One that runs out of steps may have up to 50 meV left. The size correction (after Kumagai and Oba) uses a static permittivity of 3.4 to 17.3 by axis.", "Only its likeliest places were calculated, so a lower one may have been missed. Only the nearest neighbours are listed, so longer bonds may be left out.", "In such a compound of V, HSE06's gap may be too wide as well as too narrow, and the levels' depths err with it.", "The remaining notes are on the crystal's structure and ground state.", "In our tests on thirteen oxides of pentavalent V, the gap in r²SCAN was from 13% narrower than the measured one to 30% wider, and more often wider."], "caution": "The crystal's structure or ground state is in some doubt; see the notes after the results.", "values": {"host_band_gap_eV": 3.7, "stable_charges": [1, 0], "transition_levels": [{"charges": "+1/0", "above_valence_band_eV": 2.94, "below_conduction_band_eV": 0.76}]}, "structure": {"cell": {"a": 3.529, "b": 9.737, "c": 11.371}, "sites": [["V", "8f", 0, 0.2031, 0.1047], ["O", "4c", 0, 0.2706, 0.25], ["O", "8f", 0, 0.0433, 0.1197], ["O", "8f", 0, 0.2506, 0.5682]], "relaxed_in": "r²SCAN+rVV10", "starting_structure": "a calculated one from the Alexandria database"}, "ground_state": {"method": "r²SCAN+rVV10", "program": "our DFT code", "energy_above_hull_meV_per_atom": 58, "magnetic_order": "none"}, "notes_on_the_results": {"notes": ["VASP then ran HSE06 on two of the defect's structures and on the perfect cell, with the atoms held. Those are the states that were stable in r²SCAN or might become so, and the hybrid hasn't tested any other charge. The valence-band top is the perfect cell's highest level, moved by r²SCAN's step from its k-point to the true top, and the gap of 3.7 eV is HSE06's by our DFT code.", "As the Fermi level rises through the gap, the defect's charge goes from +1 to 0. (+1/0) lies 2.94 eV above the valence-band top and 0.76 eV below the conduction-band bottom. No negative state was found to be stable in the gap.", "Counting from the valence-band top, the study from r²SCAN+rVV10's energies, in the same gap, has (+1/0) at 2.79 eV.", "At a charge of +1, it has 5 O at 1.92 to 2.08 Å. At a charge of 0, with one unpaired electron and 70% of the atoms' spin on four V, it has 5 O at 1.93 to 2.07 Å.", "The remaining notes are on the crystal's structure and ground state.", "The crystal lies 58 meV per atom above another structure of this formula, one from our own calculations in space group P4/n.", "Another structure of this formula, a measured one (COD 2020756) in space group Pmmn, lies 44 meV per atom below the crystal."], "on_the_method": {"known_error": "This sort of defect wasn't checked systematically, but donors' levels deeper than 0.1 eV were 0.3 eV from measured ones on average, and anion vacancies' 0.5 eV."}}, "run_times": {"this_property": ["Our DFT code, r²SCAN single point, 2 runs (14 atoms): 4 s (48 k-points) and 14 s (192 k-points) on 4 vCPUs (AMD EPYC).", "Our DFT code, r²SCAN single point with band energies, 4 runs (14 atoms, 48 k-points): from 6 s (bands at 10 k-points) to 15 s (bands at 77 k-points) on 4 vCPUs (AMD EPYC), summing to 40 s.", "Our DFT code, HSE06 single point with band energies (14 atoms, 54 k-points, bands at 5 k-points): 76 s on 16 vCPUs (AMD EPYC).", "Our DFT code, r²SCAN single point with band energies (14 atoms, 96 k-points, bands at 4 k-points): 9 s on 4 vCPUs (AMD EPYC).", "Our DFT code, r²SCAN DFPT Γ-point phonons, permittivity and Born charges with their ground state (14 atoms, 80 k-points, further k-points of its own for the field's response): 30 s on 16 vCPUs (Intel Xeon).", "pydefect, finite-size charge corrections, 10 runs: 2 to 3 s each on 4 vCPUs (AMD EPYC), summing to 24 s.", "Its runs, timed or not, include those on the perfect crystal, and the semilocal search for the defect's structures."]}}